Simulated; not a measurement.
{"formula": "Sc8P3NSe4", "space_group": "R-3m", "property": "relaxed structure and formation energy", "method": {"name": "r²SCAN", "program": "dft", "known_error": "On compounds other than oxides and halides in our tests, it missed measured formation enthalpies by 0.06 eV per atom and volumes by 1.6% on average. Its competing phases and elements may have used any of our builds. Put on one zero, their energies agreed within 0.13 meV per atom in nine of ten, but about one magnetic run in fifty ended in another state."}, "notes": ["A learned potential took the relaxation's first steps, and DFT finished it. No distortion of lower symmetry was looked for, except any that an order of spins or orbitals brings, so the crystal may be unstable against one.", "The hull is built from a list of measured and predicted phases of these elements, in the same method. Most of those were relaxed by a learned potential and then loosely by DFT, which in a few left the potential's cell as it was.", "In our tests the cohesive energies of 22 transition metals missed by 0.4 eV per atom on average, and a compound carries its elements' errors in proportion.", "The states at the Fermi level are averaged over about 0.1 eV.", "A label such as Sc1 counts that element's sites, in the structure's order.", "Our list of phases has no other structure of this formula, so none was compared."], "values": {"formation_energy_eV_per_atom": -1.814, "energy_above_hull_meV_per_atom": 85, "cohesive_energy_eV_per_atom": 5.39, "band_gap_eV": 0.0, "states_at_fermi_level_per_eV_per_atom": 0.39, "unenhanced_sommerfeld_coefficient_mJ_per_K2_per_mol_of_atoms": 0.92, "density_g_per_cm3": 4.37, "volume_Å3_per_atom": 18.58, "magnetic_order": "none", "dimensions_of_bonding": 3, "is_polar": false, "nearest_neighbours_Å": {"Sc–N": 2.39, "Sc–P": 2.56, "Sc–Se": 2.74}, "neighbours": {"Sc1": "3 P at 2.56 Å, 3 Se at 2.74 Å and 3 Sc at 3.56 Å [ScP₃Se₃ octahedron, angles 85 to 93°]", "Sc2": "1 N at 2.39 Å, 2 P at 2.58 Å, 3 Se (2 at 2.74 and 1 at 2.91 Å) and 5 Sc (2 at 3.31, 2 at 3.45 and 1 at 3.56 Å) [ScNP₂Se₃ octahedron, angles 82 to 96°]", "P": "6 Sc (2 at 2.56 and 4 at 2.58 Å)", "N": "6 Sc at 2.39 Å", "Se1": "6 Sc at 2.91 Å", "Se2": "6 Sc at 2.74 Å"}, "lowest_mixture_of_other_formulas": [{"formula": "Sc2PSe", "space_group": "P6_3/mmc", "share_of_atoms": 0.688, "formation_energy_eV_per_atom": -1.861, "structure_is_by_analogy": true}, {"formula": "Sc6PSe5", "space_group": "C2/m", "share_of_atoms": 0.188, "formation_energy_eV_per_atom": -1.851, "structure_is_from": "Alexandria"}, {"formula": "ScN", "space_group": "Fm-3m", "share_of_atoms": 0.125, "formation_energy_eV_per_atom": -2.18, "structure_is_from": "the Materials Project"}], "energy_above_that_mixture_meV_per_atom": 85}, "structure": {"cell": {"a": 7.423, "c": 18.693}, "sites": [["Sc", "6c", 0, 0, 0.242], ["Sc", "18h", 0.1551, 0.8449, 0.5706], ["P", "9d", 0.5, 0, 0.5], ["N", "3b", 0, 0, 0.5], ["Se", "3a", 0, 0, 0], ["Se", "9e", 0.5, 0, 0]], "relaxed_in": "r²SCAN", "before_relaxation": {"source": "a calculated one from the Alexandria database", "space_group": "R-3m", "cell": {"a": 7.436, "c": 18.777}, "sites": [["Sc", "6c", 0, 0, 0.2419], ["Sc", "18h", 0.1549, 0.8451, 0.5704], ["P", "9d", 0.5, 0, 0.5], ["N", "3b", 0, 0, 0.5], ["Se", "3a", 0, 0, 0], ["Se", "9e", 0.5, 0, 0]]}}, "notes_on_the_results": {"notes": ["Through its 3 P and 3 Se, Sc1 shares edges with 12 Sc, and corners with 6 Sc (Sc–P/Se–Sc 180°). Through its 2 P, 1 N and 3 Se, Sc2 shares edges with 12 Sc, and corners with 6 Sc (Sc–N/P/Se–Sc 180°).", "The formation energy is relative to hcp Sc (ferromagnetic in r²SCAN, unlike the real metal; the moments lower that metal by about 40 meV per Sc atom), black P (measured enthalpies usually start from red P or else from white P, which lies higher), N₂ molecules and trigonal Se.", "No lower state came from starting with parallel spins."]}, "run_times": {"relaxation_and_ground_state": ["The learned potential PET-MAD, first guess at the structure, which DFT may not use (16 atoms): 14 s on 4 vCPUs (Intel Xeon).", "r²SCAN single point, 4 runs (16 atoms): from 11 s (3×3×3 k-mesh, spin-polarised) to 17 s (5×5×5 k-mesh, spin-polarised, light settings) on 4 vCPUs, summing to 56 s.", "r²SCAN single point (16 atoms, 9×9×9 k-mesh): 14 s on 16 vCPUs (AMD EPYC).", "r²SCAN relaxation (16 atoms, 5×5×5 k-mesh, 5 steps): 12 s on 16 vCPUs (AMD EPYC).", "r²SCAN single point with band energies (16 atoms, 196 k-points, bands at 101 k-points): 15 s on 16 vCPUs (AMD EPYC).", "Together these used 16 vCPU-minutes."]}}